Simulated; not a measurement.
{"formula": "K3In5Se8", "space_group": "P422", "property": "orbital make-up of the electronic states", "method": {"name": "r²SCAN+rVV10, with Löwdin's projections of the states", "program": "our DFT code", "known_error": "In our tests on 61 crystals, our DFT code and VASP agreed within 0.05 eV on a centre and 1 point on a share nine times in ten, but another choice of orbitals often changes a share by 10 to 60% of itself, and typically moves a centre by 0.1 eV, or by 0.3 for an early metal's d and 0.7 for a metal's p."}, "notes": ["Our DFT code projects the states on free atoms' orbitals, made orthogonal by Löwdin's method, and our own script averages over energy, so counts and shares are approximate.", "A shell's centre is the mean energy of the middle 80% of its filled states, over all its element's atoms, and its marks are the means around their 10% and 90% points. Its count includes its share of the bonds, so a formally empty shell has one too.", "Energies are from the valence-band top, and states are counted down to −17 eV. A shell may have gaps between its marks, so its centre is a mean and needn't be a level. Weight in a distant band can pull a mark far out, and the centre too.", "The shares of the highest filled and the lowest empty state are means over any states that are degenerate with them. Those within 0.3 eV can differ, since a flatter band nearby can outweigh that state.", "The rest of the states lies in shells that aren't named, such as most elements' outer s, or in no orbital, as between the atoms. Most metals' empty p shells aren't projected on, so their neighbours' counts and shares take in part of that weight.", "These states are calculated without spin–orbit coupling, which would split In 5p and Se 4p.", "The remaining notes are on the crystal's structure and ground state.", "The gap in r²SCAN+rVV10 is typically 20 to 30% too narrow, by our tests."], "structure": {"cell": {"a": 8.013, "c": 6.902}, "sites": [["K", "1a", 0, 0, 0], ["K", "1b", 0, 0, 0.5], ["K", "1c", 0.5, 0.5, 0], ["In", "1d", 0.5, 0.5, 0.5], ["In", "2e", 0.5, 0, 0], ["In", "2f", 0.5, 0, 0.5], ["Se", "8p", 0.1743, 0.3267, 0.7495]], "relaxed_in": "r²SCAN+rVV10", "starting_structure": "a calculated one, made by putting other elements into a structure from the Materials Project or the Crystallography Open Database and relaxing it with the learned potential PET-OMat"}, "values": {"filled_shells": {"K 3p": {"electrons_per_atom": 6.0, "centre_eV": -13.44, "lower_mark_eV": -13.7, "upper_mark_eV": -13.2}, "In 5s": {"electrons_per_atom": 1.2, "centre_eV": -4.56, "lower_mark_eV": -9.6, "upper_mark_eV": -0.8}, "In 5p": {"electrons_per_atom": 1.5, "centre_eV": null, "lower_mark_eV": null, "upper_mark_eV": -1.4}, "Se 4p": {"electrons_per_atom": 4.7, "centre_eV": -1.86, "lower_mark_eV": -4.4, "upper_mark_eV": -0.7}}, "shares_within_0.3_eV_of_the_valence_band_top_percent": {"Se 4p": 63, "In 5s": 31, "In 5p": 3, "the rest": 3}, "shares_within_0.3_eV_of_the_conduction_band_bottom_percent": {"In 5s": 41, "Se 4p": 35, "In 5p": 13, "the rest": 12}, "shares_of_the_highest_filled_state_percent": {"Se 4p": 63, "In 5s": 34, "the rest": 3}, "shares_of_the_lowest_empty_state_percent": {"In 5s": 42, "Se 4p": 32, "In 5p": 17, "the rest": 9}}, "ground_state": {"method": "r²SCAN+rVV10", "program": "our DFT code", "energy_above_hull_meV_per_atom": 26, "magnetic_order": "none"}, "notes_on_the_results": {"notes": ["Part of In 5p lies far down, among the s bands, which pull its lower mark down to −12.4 eV, and can pull its centre too, which comes out at −4.87 eV, so neither is given as a value.", "The highest energy at which K 3p holds most of the states is −13.28 eV, and the next band begins 0.20 eV above that."]}, "run_times": {"this_property": ["Our DFT code, r²SCAN+rVV10 single point with density of states (16 atoms, 36 k-points, 392-point k-mesh for the density of states): 57 s on 16 vCPUs (Intel Xeon)."]}}